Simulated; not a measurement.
{"formula": "KDyP4O12", "space_group": "C2/c", "property": "refractive index and optical absorption", "method": {"name": "r²SCAN by independent particles, moved to HSE06's gap, without excitons, local fields, phonons or spin–orbit coupling", "program": "our DFT code"}, "notes": ["The 4f electrons of Dy are held in the core, so every transition from or to them is missing, and the real crystal can absorb light below these onsets.", "The onsets share the error of HSE06's gap. In our tests on 19 crystals other than halides to which it gave over 6 eV, HSE06 missed the measured gap, mostly an edge of absorption, by 0.65 eV on average, and was usually too narrow.", "The remaining notes are on the crystal's structure and ground state.", "Dy is calculated as trivalent, with its 4f electrons held in the core, so their moment and levels are left out. Its PAW file is pslibrary's, regenerated with an added f projector that was set by agreement with VASP.", "The gap in r²SCAN is usually too narrow, but the 4f levels that are left out, above all Pr's and Tb's, can really lie inside a wide gap, and make the real one narrower still."], "structure": {"cell": {"a": 7.808, "b": 12.318, "c": 10.427, "beta": 111.04}, "sites": [["K", "4e", 0, 0.1838, 0.25], ["Dy", "4e", 0, 0.8808, 0.25], ["P", "8f", 0.0427, 0.3283, 0.9976], ["P", "8f", 0.2193, 0.4767, 0.4396], ["O", "8f", 0.0567, 0.2418, 0.601], ["O", "8f", 0.068, 0.4288, 0.9105], ["O", "8f", 0.0982, 0.3707, 0.4324], ["O", "8f", 0.1455, 0.0107, 0.4177], ["O", "8f", 0.2132, 0.3, 0.1146], ["O", "8f", 0.2195, 0.0284, 0.6789]], "relaxed_in": "r²SCAN", "starting_structure": "a measured one from the Crystallography Open Database"}, "values": {"refractive_index_at_long_wavelengths": 1.61, "electronic_permittivity": 2.58, "refractive_index_at_589_nm": 1.62, "refractive_index_at_589_nm_by_polarisation": {"along b": 1.61, "at 7° from a": 1.61, "nearly perpendicular to the ab plane": 1.64}, "birefringence_at_long_wavelengths": 0.027, "birefringence_at_589_nm": 0.028, "abbe_number": 81, "onset_of_direct_absorption_at_1_per_μm_eV": 8.26, "onset_above_band_gap_eV": 0.8, "onset_of_direct_absorption_at_10_per_μm_eV": 8.95, "direct_absorption_at_589_nm_per_μm": 0, "efficiency_of_an_ideal_solar_cell_0.5_μm_thick_by_direct_absorption_percent": 0.0}, "ground_state": {"method": "r²SCAN", "program": "our DFT code", "energy_above_hull_meV_per_atom": 0, "magnetic_order_without_4f_moments": "none"}, "notes_on_the_results": {"notes": ["Every transition is moved up by 1.17 eV, which makes the least direct gap 7.47 eV, as in HSE06. That is also its band gap.", "The transition across r²SCAN's least direct gap, at Γ, is forbidden or nearly so: its Kane energy 2|p|²/m is under 0.01 eV. The first transition at that point whose mean Kane energy is 1 eV or more lies 1.04 eV higher.", "Direct absorption that is under 1 per μm, but can still matter in a thick piece, begins at the least direct gap of 7.47 eV.", "Some polarisation reaches 1 per μm at 8.02 eV, and at 8.46 eV all of them do, a spread of 0.44 eV. The first polarisation lies at 7° from c and the last at 8° from a, 84° apart.", "Up to 14 eV, the mean ε₂, smoothed, has a peak of 3.3 at 11.4 eV."], "on_the_method": {"known_error": "We have no test with 4f electrons held in the core, and in our tests on 54 other crystals with direct gaps over 1.2 eV, it missed the refractive index measured below the gap by 3% on average."}}, "run_times": {"this_property": ["Our DFT code, HSE06 single point with band energies (36 atoms, 12 k-points, bands at 5 k-points): 19 min on 16 vCPUs (AMD EPYC).", "Our DFT code, r²SCAN single point with independent-particle optics, 2 runs (36 atoms, 45 k-points): 17 s (1 k-point for the optics, 82 empty bands) and 6.2 min (120 empty bands) on 16 vCPUs (AMD EPYC).", "Together these used 6.9 vCPU-hours."]}}